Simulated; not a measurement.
{"series": "the Si vacancy in a stack of SiO₂ on Si(110), by its depth at interface 1, Si(110) under SiO₂", "what_changes": "its depth, and with it the local bonds and strain, and the potential of any built-in field, which in a glass is an accident of this small cell", "about": "These values are gathered from the members' own records, and the series may have further members that aren't given here. A pair of members is compared in the methods that have both. The methods disagree on it if two put it in opposite orders, each by more than any stated margin, and it's otherwise too close to tell if one is within that margin. Signs are counted likewise. A percentage is null where the mean size is within the margin. Agreement between methods doesn't show that they're right.", "quantities": [{"quantity": "the level +2/+1, in eV over the valence edge of Si", "methods_and_checks": ["Plane-wave PAW DFT, with waves that fade out about a cutoff of 510 eV and end at 561, the one k-point (¼, ¼, ¼) and 0.01 eV of Gaussian smearing. The meta-GGA r²SCAN and the screened hybrid HSE06 each relaxed all the atoms, at a fixed lattice. Each cell is a periodic stack of 200 to 350 atoms or so, and a charge's images are corrected for in a model of layered dielectrics. Each charge has the lowest form that a search found near that site with the charge kept at the defect. Where a level lies outside the stack's gap, one of its charges is only metastable, and may lie several eV over a form that gives its carrier to the bands. A layer's band edges are calculated apart, in the same functional on a k-mesh, and lined up by the potential at its inner atoms. They are the bulk material's, and lack a thin layer's confinement, though a monolayer's are those of the lone sheet. A crystal's have r²SCAN's shift from spin–orbit coupling, which nothing else has, and a glass's lie in the tails of its bands. Against 10 measured levels of dangling bonds at Si and SiC under SiO₂, HSE06 was 0.58 eV off on average (28% of the gap). That failed our check, as it did no better between like cases than predicting no change. On Si its +1/0 levels were on average 0.31 eV too low (28%), and its 0/−1 levels 0.13 eV too high (12%). On SiC those of a C adatom over a second-layer C, which may not be the measured centre, were 2.01 eV too high (62%). Against 46 measured levels of main-group defects in bulk crystals, placed in the middle of such stacks' channels, HSE06 gave a value for 43, and was 0.13 eV off on average (7% of the gap). That missed our marks, but beat predicting no change between like cases. Against 24 measured levels of transition metals placed likewise, HSE06 was 0.18 eV off on average (13% of the gap). That passed our check. Against 9 measured levels in insulators, which are less surely assigned, HSE06 gave a value for 7, and was 0.54 eV off on average (8% of the insulator's calculated gap), mostly too low. That missed our marks, but beat predicting no change between like cases. Against 36 measured valence offsets at insulators, HSE06 was 0.73 eV off on average (36% of their size), mostly too low. That missed our marks, but beat predicting no change between like cases. HSE06's isotropic hyperfine couplings were a median of 22% from 9 measured ones. That missed our marks, but beat predicting no change between like cases."], "members": [{"member": "8.6 Å into the Si from interface 1, Si(110) under SiO₂ (at Si64, which was bonded to four Si)", "HSE06": -0.14, "HISS": 0.0, "TASK": -0.43}, {"member": "6.7 Å into the Si from interface 1, Si(110) under SiO₂ (at Si82, which was bonded to four Si)", "note": "In r²SCAN charge +2 lies 0.11 eV lower, by its relaxation alone, once the defect has moved to a site nearby, which isn't counted here. In r²SCAN charge −2 lies 0.15 eV lower, by its relaxation alone, once the defect has moved to a site nearby, which isn't counted here. In charge −1 the atoms ended in different forms in HSE06 and r²SCAN, so part of their difference is one of structure.", "HSE06": -0.25, "HISS": -0.14, "TASK": -0.47, "r²SCAN": -0.34}, {"member": "4.7 Å into the Si from interface 1, Si(110) under SiO₂ (at Si91, which was bonded to four Si)", "note": "In r²SCAN charge +2 lies 0.30 eV lower, by its relaxation alone, once the defect has moved to a site nearby, which isn't counted here. In r²SCAN charge +1 lies 0.23 eV lower, by its relaxation alone, once the defect has moved to a site nearby, which isn't counted here.", "HSE06": -0.24, "HISS": -0.12, "TASK": -0.52, "r²SCAN": -0.33}, {"member": "1.0 Å into the Si from interface 1, Si(110) under SiO₂ (at Si112, which was bonded to three Si and one O)", "note": "In HSE06 these atoms have left their sites in the clean stack, by up to 2.1 Å: in charge +2 and +1, O161 and O197; in charge 0, Si109 and O161; in charge −1 and −2, O161. The energies and levels of such a charge include that rearrangement. A cell of twice the area moves HSE06's energy of charge +2 by +0.17 eV, so the values aren't converged to better than that.", "HSE06": -0.11, "HISS": -0.07, "TASK": -0.27}]}, {"quantity": "the level +1/0, in eV over the valence edge of Si", "methods_and_checks": ["Plane-wave PAW DFT, with waves that fade out about a cutoff of 510 eV and end at 561, the one k-point (¼, ¼, ¼) and 0.01 eV of Gaussian smearing. The meta-GGA r²SCAN and the screened hybrid HSE06 each relaxed all the atoms, at a fixed lattice. Each cell is a periodic stack of 200 to 350 atoms or so, and a charge's images are corrected for in a model of layered dielectrics. Each charge has the lowest form that a search found near that site with the charge kept at the defect. Where a level lies outside the stack's gap, one of its charges is only metastable, and may lie several eV over a form that gives its carrier to the bands. A layer's band edges are calculated apart, in the same functional on a k-mesh, and lined up by the potential at its inner atoms. They are the bulk material's, and lack a thin layer's confinement, though a monolayer's are those of the lone sheet. A crystal's have r²SCAN's shift from spin–orbit coupling, which nothing else has, and a glass's lie in the tails of its bands. Against 10 measured levels of dangling bonds at Si and SiC under SiO₂, HSE06 was 0.58 eV off on average (28% of the gap). That failed our check, as it did no better between like cases than predicting no change. On Si its +1/0 levels were on average 0.31 eV too low (28%), and its 0/−1 levels 0.13 eV too high (12%). On SiC those of a C adatom over a second-layer C, which may not be the measured centre, were 2.01 eV too high (62%). Against 46 measured levels of main-group defects in bulk crystals, placed in the middle of such stacks' channels, HSE06 gave a value for 43, and was 0.13 eV off on average (7% of the gap). That missed our marks, but beat predicting no change between like cases. Against 24 measured levels of transition metals placed likewise, HSE06 was 0.18 eV off on average (13% of the gap). That passed our check. Against 9 measured levels in insulators, which are less surely assigned, HSE06 gave a value for 7, and was 0.54 eV off on average (8% of the insulator's calculated gap), mostly too low. That missed our marks, but beat predicting no change between like cases. Against 36 measured valence offsets at insulators, HSE06 was 0.73 eV off on average (36% of their size), mostly too low. That missed our marks, but beat predicting no change between like cases. HSE06's isotropic hyperfine couplings were a median of 22% from 9 measured ones. That missed our marks, but beat predicting no change between like cases."], "members": [{"member": "8.6 Å into the Si from interface 1, Si(110) under SiO₂ (at Si64, which was bonded to four Si)", "HSE06": 0.08, "HISS": 0.38, "TASK": -0.14, "r²SCAN": -0.01}, {"member": "6.7 Å into the Si from interface 1, Si(110) under SiO₂ (at Si82, which was bonded to four Si)", "note": "In r²SCAN charge +2 lies 0.11 eV lower, by its relaxation alone, once the defect has moved to a site nearby, which isn't counted here. In r²SCAN charge −2 lies 0.15 eV lower, by its relaxation alone, once the defect has moved to a site nearby, which isn't counted here. In charge −1 the atoms ended in different forms in HSE06 and r²SCAN, so part of their difference is one of structure.", "HSE06": 0.19, "HISS": 0.52, "TASK": -0.1, "r²SCAN": 0.05}, {"member": "4.7 Å into the Si from interface 1, Si(110) under SiO₂ (at Si91, which was bonded to four Si)", "note": "In r²SCAN charge +2 lies 0.30 eV lower, by its relaxation alone, once the defect has moved to a site nearby, which isn't counted here. In r²SCAN charge +1 lies 0.23 eV lower, by its relaxation alone, once the defect has moved to a site nearby, which isn't counted here.", "HSE06": -0.17, "HISS": 0.13, "TASK": -0.33, "r²SCAN": -0.26}, {"member": "2.9 Å into the Si from interface 1, Si(110) under SiO₂ (at Si101, which was bonded to four Si)", "note": "In r²SCAN charge +1 lies 0.11 eV lower, by its relaxation alone, once the defect has moved to a site nearby, which isn't counted here. In r²SCAN charge −2 lies 0.19 eV lower, by its relaxation alone, once the defect has moved to a site nearby, which isn't counted here.", "HSE06": -0.04}, {"member": "1.0 Å into the Si from interface 1, Si(110) under SiO₂ (at Si112, which was bonded to three Si and one O)", "note": "In HSE06 these atoms have left their sites in the clean stack, by up to 2.1 Å: in charge +2 and +1, O161 and O197; in charge 0, Si109 and O161; in charge −1 and −2, O161. The energies and levels of such a charge include that rearrangement. A cell of twice the area moves HSE06's energy of charge +2 by +0.17 eV, so the values aren't converged to better than that.", "HSE06": 0.11, "HISS": 0.39, "TASK": 0.02, "r²SCAN": -0.02}]}, {"quantity": "the level 0/−1, in eV over the valence edge of Si", "methods_and_checks": ["Plane-wave PAW DFT, with waves that fade out about a cutoff of 510 eV and end at 561, the one k-point (¼, ¼, ¼) and 0.01 eV of Gaussian smearing. The meta-GGA r²SCAN and the screened hybrid HSE06 each relaxed all the atoms, at a fixed lattice. Each cell is a periodic stack of 200 to 350 atoms or so, and a charge's images are corrected for in a model of layered dielectrics. Each charge has the lowest form that a search found near that site with the charge kept at the defect. Where a level lies outside the stack's gap, one of its charges is only metastable, and may lie several eV over a form that gives its carrier to the bands. A layer's band edges are calculated apart, in the same functional on a k-mesh, and lined up by the potential at its inner atoms. They are the bulk material's, and lack a thin layer's confinement, though a monolayer's are those of the lone sheet. A crystal's have r²SCAN's shift from spin–orbit coupling, which nothing else has, and a glass's lie in the tails of its bands. Against 10 measured levels of dangling bonds at Si and SiC under SiO₂, HSE06 was 0.58 eV off on average (28% of the gap). That failed our check, as it did no better between like cases than predicting no change. On Si its +1/0 levels were on average 0.31 eV too low (28%), and its 0/−1 levels 0.13 eV too high (12%). On SiC those of a C adatom over a second-layer C, which may not be the measured centre, were 2.01 eV too high (62%). Against 46 measured levels of main-group defects in bulk crystals, placed in the middle of such stacks' channels, HSE06 gave a value for 43, and was 0.13 eV off on average (7% of the gap). That missed our marks, but beat predicting no change between like cases. Against 24 measured levels of transition metals placed likewise, HSE06 was 0.18 eV off on average (13% of the gap). That passed our check. Against 9 measured levels in insulators, which are less surely assigned, HSE06 gave a value for 7, and was 0.54 eV off on average (8% of the insulator's calculated gap), mostly too low. That missed our marks, but beat predicting no change between like cases. Against 36 measured valence offsets at insulators, HSE06 was 0.73 eV off on average (36% of their size), mostly too low. That missed our marks, but beat predicting no change between like cases. HSE06's isotropic hyperfine couplings were a median of 22% from 9 measured ones. That missed our marks, but beat predicting no change between like cases."], "members": [{"member": "8.6 Å into the Si from interface 1, Si(110) under SiO₂ (at Si64, which was bonded to four Si)", "HSE06": 0.76, "HISS": 0.96, "TASK": 0.6, "r²SCAN": 0.51}, {"member": "6.7 Å into the Si from interface 1, Si(110) under SiO₂ (at Si82, which was bonded to four Si)", "note": "In r²SCAN charge +2 lies 0.11 eV lower, by its relaxation alone, once the defect has moved to a site nearby, which isn't counted here. In r²SCAN charge −2 lies 0.15 eV lower, by its relaxation alone, once the defect has moved to a site nearby, which isn't counted here. In charge −1 the atoms ended in different forms in HSE06 and r²SCAN, so part of their difference is one of structure.", "HSE06": 0.67, "HISS": 0.8, "TASK": 0.62, "r²SCAN": 0.48}, {"member": "4.7 Å into the Si from interface 1, Si(110) under SiO₂ (at Si91, which was bonded to four Si)", "note": "In r²SCAN charge +2 lies 0.30 eV lower, by its relaxation alone, once the defect has moved to a site nearby, which isn't counted here. In r²SCAN charge +1 lies 0.23 eV lower, by its relaxation alone, once the defect has moved to a site nearby, which isn't counted here.", "HSE06": 0.74, "TASK": 0.55, "r²SCAN": 0.48}, {"member": "2.9 Å into the Si from interface 1, Si(110) under SiO₂ (at Si101, which was bonded to four Si)", "note": "In r²SCAN charge +1 lies 0.11 eV lower, by its relaxation alone, once the defect has moved to a site nearby, which isn't counted here. In r²SCAN charge −2 lies 0.19 eV lower, by its relaxation alone, once the defect has moved to a site nearby, which isn't counted here."}, {"member": "1.0 Å into the Si from interface 1, Si(110) under SiO₂ (at Si112, which was bonded to three Si and one O)", "note": "In HSE06 these atoms have left their sites in the clean stack, by up to 2.1 Å: in charge +2 and +1, O161 and O197; in charge 0, Si109 and O161; in charge −1 and −2, O161. The energies and levels of such a charge include that rearrangement. A cell of twice the area moves HSE06's energy of charge +2 by +0.17 eV, so the values aren't converged to better than that.", "HSE06": 1.12, "HISS": 1.3, "TASK": 0.77, "r²SCAN": 0.79}]}, {"quantity": "the level −1/−2, in eV over the valence edge of Si", "methods_and_checks": ["Plane-wave PAW DFT, with waves that fade out about a cutoff of 510 eV and end at 561, the one k-point (¼, ¼, ¼) and 0.01 eV of Gaussian smearing. The meta-GGA r²SCAN and the screened hybrid HSE06 each relaxed all the atoms, at a fixed lattice. Each cell is a periodic stack of 200 to 350 atoms or so, and a charge's images are corrected for in a model of layered dielectrics. Each charge has the lowest form that a search found near that site with the charge kept at the defect. Where a level lies outside the stack's gap, one of its charges is only metastable, and may lie several eV over a form that gives its carrier to the bands. A layer's band edges are calculated apart, in the same functional on a k-mesh, and lined up by the potential at its inner atoms. They are the bulk material's, and lack a thin layer's confinement, though a monolayer's are those of the lone sheet. A crystal's have r²SCAN's shift from spin–orbit coupling, which nothing else has, and a glass's lie in the tails of its bands. Against 10 measured levels of dangling bonds at Si and SiC under SiO₂, HSE06 was 0.58 eV off on average (28% of the gap). That failed our check, as it did no better between like cases than predicting no change. On Si its +1/0 levels were on average 0.31 eV too low (28%), and its 0/−1 levels 0.13 eV too high (12%). On SiC those of a C adatom over a second-layer C, which may not be the measured centre, were 2.01 eV too high (62%). Against 46 measured levels of main-group defects in bulk crystals, placed in the middle of such stacks' channels, HSE06 gave a value for 43, and was 0.13 eV off on average (7% of the gap). That missed our marks, but beat predicting no change between like cases. Against 24 measured levels of transition metals placed likewise, HSE06 was 0.18 eV off on average (13% of the gap). That passed our check. Against 9 measured levels in insulators, which are less surely assigned, HSE06 gave a value for 7, and was 0.54 eV off on average (8% of the insulator's calculated gap), mostly too low. That missed our marks, but beat predicting no change between like cases. Against 36 measured valence offsets at insulators, HSE06 was 0.73 eV off on average (36% of their size), mostly too low. That missed our marks, but beat predicting no change between like cases. HSE06's isotropic hyperfine couplings were a median of 22% from 9 measured ones. That missed our marks, but beat predicting no change between like cases."], "members": [{"member": "8.6 Å into the Si from interface 1, Si(110) under SiO₂ (at Si64, which was bonded to four Si)", "HSE06": 0.91, "HISS": 1.27, "TASK": 0.71, "r²SCAN": 0.71}, {"member": "6.7 Å into the Si from interface 1, Si(110) under SiO₂ (at Si82, which was bonded to four Si)", "note": "In r²SCAN charge +2 lies 0.11 eV lower, by its relaxation alone, once the defect has moved to a site nearby, which isn't counted here. In r²SCAN charge −2 lies 0.15 eV lower, by its relaxation alone, once the defect has moved to a site nearby, which isn't counted here. In charge −1 the atoms ended in different forms in HSE06 and r²SCAN, so part of their difference is one of structure.", "HSE06": 0.92, "HISS": 1.32, "TASK": 0.64}, {"member": "4.7 Å into the Si from interface 1, Si(110) under SiO₂ (at Si91, which was bonded to four Si)", "note": "In r²SCAN charge +2 lies 0.30 eV lower, by its relaxation alone, once the defect has moved to a site nearby, which isn't counted here. In r²SCAN charge +1 lies 0.23 eV lower, by its relaxation alone, once the defect has moved to a site nearby, which isn't counted here.", "HSE06": 1.03, "HISS": 1.4, "TASK": 0.77, "r²SCAN": 0.82}, {"member": "2.9 Å into the Si from interface 1, Si(110) under SiO₂ (at Si101, which was bonded to four Si)", "note": "In r²SCAN charge +1 lies 0.11 eV lower, by its relaxation alone, once the defect has moved to a site nearby, which isn't counted here. In r²SCAN charge −2 lies 0.19 eV lower, by its relaxation alone, once the defect has moved to a site nearby, which isn't counted here.", "HSE06": 1.04, "HISS": 1.44, "TASK": 0.9, "r²SCAN": 0.8}, {"member": "1.0 Å into the Si from interface 1, Si(110) under SiO₂ (at Si112, which was bonded to three Si and one O)", "note": "In HSE06 these atoms have left their sites in the clean stack, by up to 2.1 Å: in charge +2 and +1, O161 and O197; in charge 0, Si109 and O161; in charge −1 and −2, O161. The energies and levels of such a charge include that rearrangement. A cell of twice the area moves HSE06's energy of charge +2 by +0.17 eV, so the values aren't converged to better than that.", "HSE06": 1.53, "HISS": 1.94, "TASK": 1.47, "r²SCAN": 1.19}]}, {"quantity": "the formation energy of charge +2, in eV, with atoms exchanged with their elements and the Fermi level at the valence edge of Si", "methods_and_checks": ["Plane-wave PAW DFT, with waves that fade out about a cutoff of 510 eV and end at 561, the one k-point (¼, ¼, ¼) and 0.01 eV of Gaussian smearing. The meta-GGA r²SCAN and the screened hybrid HSE06 each relaxed all the atoms, at a fixed lattice. Each cell is a periodic stack of 200 to 350 atoms or so, and a charge's images are corrected for in a model of layered dielectrics. Each charge has the lowest form that a search found near that site with the charge kept at the defect. Where a level lies outside the stack's gap, one of its charges is only metastable, and may lie several eV over a form that gives its carrier to the bands. A layer's band edges are calculated apart, in the same functional on a k-mesh, and lined up by the potential at its inner atoms. They are the bulk material's, and lack a thin layer's confinement, though a monolayer's are those of the lone sheet. A crystal's have r²SCAN's shift from spin–orbit coupling, which nothing else has, and a glass's lie in the tails of its bands. Against 10 measured levels of dangling bonds at Si and SiC under SiO₂, HSE06 was 0.58 eV off on average (28% of the gap). That failed our check, as it did no better between like cases than predicting no change. On Si its +1/0 levels were on average 0.31 eV too low (28%), and its 0/−1 levels 0.13 eV too high (12%). On SiC those of a C adatom over a second-layer C, which may not be the measured centre, were 2.01 eV too high (62%). Against 46 measured levels of main-group defects in bulk crystals, placed in the middle of such stacks' channels, HSE06 gave a value for 43, and was 0.13 eV off on average (7% of the gap). That missed our marks, but beat predicting no change between like cases. Against 24 measured levels of transition metals placed likewise, HSE06 was 0.18 eV off on average (13% of the gap). That passed our check. Against 9 measured levels in insulators, which are less surely assigned, HSE06 gave a value for 7, and was 0.54 eV off on average (8% of the insulator's calculated gap), mostly too low. That missed our marks, but beat predicting no change between like cases. Against 36 measured valence offsets at insulators, HSE06 was 0.73 eV off on average (36% of their size), mostly too low. That missed our marks, but beat predicting no change between like cases. HSE06's isotropic hyperfine couplings were a median of 22% from 9 measured ones. That missed our marks, but beat predicting no change between like cases."], "members": [{"member": "8.6 Å into the Si from interface 1, Si(110) under SiO₂ (at Si64, which was bonded to four Si)", "HSE06": 4.2, "HISS": 4.3, "r²SCAN": 4.29}, {"member": "6.7 Å into the Si from interface 1, Si(110) under SiO₂ (at Si82, which was bonded to four Si)", "note": "In r²SCAN charge +2 lies 0.11 eV lower, by its relaxation alone, once the defect has moved to a site nearby, which isn't counted here. In r²SCAN charge −2 lies 0.15 eV lower, by its relaxation alone, once the defect has moved to a site nearby, which isn't counted here. In charge −1 the atoms ended in different forms in HSE06 and r²SCAN, so part of their difference is one of structure.", "HSE06": 4.2, "HISS": 4.33, "r²SCAN": 4.3}, {"member": "4.7 Å into the Si from interface 1, Si(110) under SiO₂ (at Si91, which was bonded to four Si)", "note": "In r²SCAN charge +2 lies 0.30 eV lower, by its relaxation alone, once the defect has moved to a site nearby, which isn't counted here. In r²SCAN charge +1 lies 0.23 eV lower, by its relaxation alone, once the defect has moved to a site nearby, which isn't counted here.", "HSE06": 4.44, "HISS": 4.55, "r²SCAN": 4.51}, {"member": "1.0 Å into the Si from interface 1, Si(110) under SiO₂ (at Si112, which was bonded to three Si and one O)", "note": "In HSE06 these atoms have left their sites in the clean stack, by up to 2.1 Å: in charge +2 and +1, O161 and O197; in charge 0, Si109 and O161; in charge −1 and −2, O161. The energies and levels of such a charge include that rearrangement. A cell of twice the area moves HSE06's energy of charge +2 by +0.17 eV, so the values aren't converged to better than that.", "HSE06": 2.06, "HISS": 2.05}], "agreement": {"margin": 0.05, "all methods": {"on_each_member's_sign": {"agree": 4, "disagree": 0}, "on_each_pair's_order": {"agree": 5, "disagree": 0, "too_close_to_tell": 1}}, "HISS against HSE06": {"on_each_member's_sign": {"agree": 4, "disagree": 0}, "on_each_pair's_order": {"agree": 5, "disagree": 0, "too_close_to_tell": 1}, "mean_difference": 0.0825, "mean_absolute_difference_as_percent_of_the_mean_size": 2.3, "mean_absolute_difference_in_changes_between_members_as_percent_of_their_mean_size": 6.0}, "r²SCAN against HSE06": {"on_each_member's_sign": {"agree": 3, "disagree": 0}, "on_each_pair's_order": {"agree": 2, "disagree": 0, "too_close_to_tell": 1}, "mean_difference": 0.0867, "mean_absolute_difference_as_percent_of_the_mean_size": 2.0, "mean_absolute_difference_in_changes_between_members_as_percent_of_their_mean_size": 12.5}}}, {"quantity": "the formation energy of charge +1, in eV, with atoms exchanged with their elements and the Fermi level at the valence edge of Si", "methods_and_checks": ["Plane-wave PAW DFT, with waves that fade out about a cutoff of 510 eV and end at 561, the one k-point (¼, ¼, ¼) and 0.01 eV of Gaussian smearing. The meta-GGA r²SCAN and the screened hybrid HSE06 each relaxed all the atoms, at a fixed lattice. Each cell is a periodic stack of 200 to 350 atoms or so, and a charge's images are corrected for in a model of layered dielectrics. Each charge has the lowest form that a search found near that site with the charge kept at the defect. Where a level lies outside the stack's gap, one of its charges is only metastable, and may lie several eV over a form that gives its carrier to the bands. A layer's band edges are calculated apart, in the same functional on a k-mesh, and lined up by the potential at its inner atoms. They are the bulk material's, and lack a thin layer's confinement, though a monolayer's are those of the lone sheet. A crystal's have r²SCAN's shift from spin–orbit coupling, which nothing else has, and a glass's lie in the tails of its bands. Against 10 measured levels of dangling bonds at Si and SiC under SiO₂, HSE06 was 0.58 eV off on average (28% of the gap). That failed our check, as it did no better between like cases than predicting no change. On Si its +1/0 levels were on average 0.31 eV too low (28%), and its 0/−1 levels 0.13 eV too high (12%). On SiC those of a C adatom over a second-layer C, which may not be the measured centre, were 2.01 eV too high (62%). Against 46 measured levels of main-group defects in bulk crystals, placed in the middle of such stacks' channels, HSE06 gave a value for 43, and was 0.13 eV off on average (7% of the gap). That missed our marks, but beat predicting no change between like cases. Against 24 measured levels of transition metals placed likewise, HSE06 was 0.18 eV off on average (13% of the gap). That passed our check. Against 9 measured levels in insulators, which are less surely assigned, HSE06 gave a value for 7, and was 0.54 eV off on average (8% of the insulator's calculated gap), mostly too low. That missed our marks, but beat predicting no change between like cases. Against 36 measured valence offsets at insulators, HSE06 was 0.73 eV off on average (36% of their size), mostly too low. That missed our marks, but beat predicting no change between like cases. HSE06's isotropic hyperfine couplings were a median of 22% from 9 measured ones. That missed our marks, but beat predicting no change between like cases."], "members": [{"member": "8.6 Å into the Si from interface 1, Si(110) under SiO₂ (at Si64, which was bonded to four Si)", "HSE06": 4.06, "HISS": 4.3, "r²SCAN": 4.01}, {"member": "6.7 Å into the Si from interface 1, Si(110) under SiO₂ (at Si82, which was bonded to four Si)", "note": "In r²SCAN charge +2 lies 0.11 eV lower, by its relaxation alone, once the defect has moved to a site nearby, which isn't counted here. In r²SCAN charge −2 lies 0.15 eV lower, by its relaxation alone, once the defect has moved to a site nearby, which isn't counted here. In charge −1 the atoms ended in different forms in HSE06 and r²SCAN, so part of their difference is one of structure.", "HSE06": 3.95, "HISS": 4.19, "r²SCAN": 3.95}, {"member": "4.7 Å into the Si from interface 1, Si(110) under SiO₂ (at Si91, which was bonded to four Si)", "note": "In r²SCAN charge +2 lies 0.30 eV lower, by its relaxation alone, once the defect has moved to a site nearby, which isn't counted here. In r²SCAN charge +1 lies 0.23 eV lower, by its relaxation alone, once the defect has moved to a site nearby, which isn't counted here.", "HSE06": 4.2, "HISS": 4.42, "r²SCAN": 4.19}, {"member": "2.9 Å into the Si from interface 1, Si(110) under SiO₂ (at Si101, which was bonded to four Si)", "note": "In r²SCAN charge +1 lies 0.11 eV lower, by its relaxation alone, once the defect has moved to a site nearby, which isn't counted here. In r²SCAN charge −2 lies 0.19 eV lower, by its relaxation alone, once the defect has moved to a site nearby, which isn't counted here.", "HSE06": 3.81, "HISS": 4.02, "r²SCAN": 3.78}, {"member": "1.0 Å into the Si from interface 1, Si(110) under SiO₂ (at Si112, which was bonded to three Si and one O)", "note": "In HSE06 these atoms have left their sites in the clean stack, by up to 2.1 Å: in charge +2 and +1, O161 and O197; in charge 0, Si109 and O161; in charge −1 and −2, O161. The energies and levels of such a charge include that rearrangement. A cell of twice the area moves HSE06's energy of charge +2 by +0.17 eV, so the values aren't converged to better than that.", "HSE06": 1.95, "HISS": 1.98, "r²SCAN": 2.08}], "agreement": {"margin": 0.05, "all methods": {"on_each_member's_sign": {"agree": 5, "disagree": 0}, "on_each_pair's_order": {"agree": 10, "disagree": 0}}, "HISS against HSE06": {"on_each_member's_sign": {"agree": 5, "disagree": 0}, "on_each_pair's_order": {"agree": 10, "disagree": 0}, "mean_difference": 0.188, "mean_absolute_difference_as_percent_of_the_mean_size": 5.2, "mean_absolute_difference_in_changes_between_members_as_percent_of_their_mean_size": 9.5}, "r²SCAN against HSE06": {"on_each_member's_sign": {"agree": 5, "disagree": 0}, "on_each_pair's_order": {"agree": 10, "disagree": 0}, "mean_difference": 0.008, "mean_absolute_difference_as_percent_of_the_mean_size": 1.2, "mean_absolute_difference_in_changes_between_members_as_percent_of_their_mean_size": 8.2}}}, {"quantity": "the formation energy of charge 0, in eV, with atoms exchanged with their elements", "methods_and_checks": ["Plane-wave PAW DFT, with waves that fade out about a cutoff of 510 eV and end at 561, the one k-point (¼, ¼, ¼) and 0.01 eV of Gaussian smearing. The meta-GGA r²SCAN and the screened hybrid HSE06 each relaxed all the atoms, at a fixed lattice. Each cell is a periodic stack of 200 to 350 atoms or so, and a charge's images are corrected for in a model of layered dielectrics. Each charge has the lowest form that a search found near that site with the charge kept at the defect. Where a level lies outside the stack's gap, one of its charges is only metastable, and may lie several eV over a form that gives its carrier to the bands. A layer's band edges are calculated apart, in the same functional on a k-mesh, and lined up by the potential at its inner atoms. They are the bulk material's, and lack a thin layer's confinement, though a monolayer's are those of the lone sheet. A crystal's have r²SCAN's shift from spin–orbit coupling, which nothing else has, and a glass's lie in the tails of its bands. Against 10 measured levels of dangling bonds at Si and SiC under SiO₂, HSE06 was 0.58 eV off on average (28% of the gap). That failed our check, as it did no better between like cases than predicting no change. On Si its +1/0 levels were on average 0.31 eV too low (28%), and its 0/−1 levels 0.13 eV too high (12%). On SiC those of a C adatom over a second-layer C, which may not be the measured centre, were 2.01 eV too high (62%). Against 46 measured levels of main-group defects in bulk crystals, placed in the middle of such stacks' channels, HSE06 gave a value for 43, and was 0.13 eV off on average (7% of the gap). That missed our marks, but beat predicting no change between like cases. Against 24 measured levels of transition metals placed likewise, HSE06 was 0.18 eV off on average (13% of the gap). That passed our check. Against 9 measured levels in insulators, which are less surely assigned, HSE06 gave a value for 7, and was 0.54 eV off on average (8% of the insulator's calculated gap), mostly too low. That missed our marks, but beat predicting no change between like cases. Against 36 measured valence offsets at insulators, HSE06 was 0.73 eV off on average (36% of their size), mostly too low. That missed our marks, but beat predicting no change between like cases. HSE06's isotropic hyperfine couplings were a median of 22% from 9 measured ones. That missed our marks, but beat predicting no change between like cases."], "members": [{"member": "8.6 Å into the Si from interface 1, Si(110) under SiO₂ (at Si64, which was bonded to four Si)", "HSE06": 4.14, "HISS": 4.68, "r²SCAN": 3.99}, {"member": "6.7 Å into the Si from interface 1, Si(110) under SiO₂ (at Si82, which was bonded to four Si)", "note": "In r²SCAN charge +2 lies 0.11 eV lower, by its relaxation alone, once the defect has moved to a site nearby, which isn't counted here. In r²SCAN charge −2 lies 0.15 eV lower, by its relaxation alone, once the defect has moved to a site nearby, which isn't counted here. In charge −1 the atoms ended in different forms in HSE06 and r²SCAN, so part of their difference is one of structure.", "HSE06": 4.14, "HISS": 4.7, "r²SCAN": 4.0}, {"member": "4.7 Å into the Si from interface 1, Si(110) under SiO₂ (at Si91, which was bonded to four Si)", "note": "In r²SCAN charge +2 lies 0.30 eV lower, by its relaxation alone, once the defect has moved to a site nearby, which isn't counted here. In r²SCAN charge +1 lies 0.23 eV lower, by its relaxation alone, once the defect has moved to a site nearby, which isn't counted here.", "HSE06": 4.02, "HISS": 4.56, "r²SCAN": 3.92}, {"member": "2.9 Å into the Si from interface 1, Si(110) under SiO₂ (at Si101, which was bonded to four Si)", "note": "In r²SCAN charge +1 lies 0.11 eV lower, by its relaxation alone, once the defect has moved to a site nearby, which isn't counted here. In r²SCAN charge −2 lies 0.19 eV lower, by its relaxation alone, once the defect has moved to a site nearby, which isn't counted here.", "HSE06": 3.77, "HISS": 4.18, "r²SCAN": 3.63}, {"member": "1.0 Å into the Si from interface 1, Si(110) under SiO₂ (at Si112, which was bonded to three Si and one O)", "note": "In HSE06 these atoms have left their sites in the clean stack, by up to 2.1 Å: in charge +2 and +1, O161 and O197; in charge 0, Si109 and O161; in charge −1 and −2, O161. The energies and levels of such a charge include that rearrangement. A cell of twice the area moves HSE06's energy of charge +2 by +0.17 eV, so the values aren't converged to better than that.", "HSE06": 2.06, "HISS": 2.38, "r²SCAN": 2.06}], "agreement": {"margin": 0.05, "all methods": {"on_each_member's_sign": {"agree": 5, "disagree": 0}, "on_each_pair's_order": {"agree": 9, "disagree": 0, "too_close_to_tell": 1}}, "HISS against HSE06": {"on_each_member's_sign": {"agree": 5, "disagree": 0}, "on_each_pair's_order": {"agree": 9, "disagree": 0, "too_close_to_tell": 1}, "mean_difference": 0.474, "mean_absolute_difference_as_percent_of_the_mean_size": 13.1, "mean_absolute_difference_in_changes_between_members_as_percent_of_their_mean_size": 13.5}, "r²SCAN against HSE06": {"on_each_member's_sign": {"agree": 5, "disagree": 0}, "on_each_pair's_order": {"agree": 9, "disagree": 0, "too_close_to_tell": 1}, "mean_difference": -0.106, "mean_absolute_difference_as_percent_of_the_mean_size": 2.9, "mean_absolute_difference_in_changes_between_members_as_percent_of_their_mean_size": 7.5}}}, {"quantity": "the formation energy of charge −1, in eV, with atoms exchanged with their elements and the Fermi level at the valence edge of Si", "methods_and_checks": ["Plane-wave PAW DFT, with waves that fade out about a cutoff of 510 eV and end at 561, the one k-point (¼, ¼, ¼) and 0.01 eV of Gaussian smearing. The meta-GGA r²SCAN and the screened hybrid HSE06 each relaxed all the atoms, at a fixed lattice. Each cell is a periodic stack of 200 to 350 atoms or so, and a charge's images are corrected for in a model of layered dielectrics. Each charge has the lowest form that a search found near that site with the charge kept at the defect. Where a level lies outside the stack's gap, one of its charges is only metastable, and may lie several eV over a form that gives its carrier to the bands. A layer's band edges are calculated apart, in the same functional on a k-mesh, and lined up by the potential at its inner atoms. They are the bulk material's, and lack a thin layer's confinement, though a monolayer's are those of the lone sheet. A crystal's have r²SCAN's shift from spin–orbit coupling, which nothing else has, and a glass's lie in the tails of its bands. Against 10 measured levels of dangling bonds at Si and SiC under SiO₂, HSE06 was 0.58 eV off on average (28% of the gap). That failed our check, as it did no better between like cases than predicting no change. On Si its +1/0 levels were on average 0.31 eV too low (28%), and its 0/−1 levels 0.13 eV too high (12%). On SiC those of a C adatom over a second-layer C, which may not be the measured centre, were 2.01 eV too high (62%). Against 46 measured levels of main-group defects in bulk crystals, placed in the middle of such stacks' channels, HSE06 gave a value for 43, and was 0.13 eV off on average (7% of the gap). That missed our marks, but beat predicting no change between like cases. Against 24 measured levels of transition metals placed likewise, HSE06 was 0.18 eV off on average (13% of the gap). That passed our check. Against 9 measured levels in insulators, which are less surely assigned, HSE06 gave a value for 7, and was 0.54 eV off on average (8% of the insulator's calculated gap), mostly too low. That missed our marks, but beat predicting no change between like cases. Against 36 measured valence offsets at insulators, HSE06 was 0.73 eV off on average (36% of their size), mostly too low. That missed our marks, but beat predicting no change between like cases. HSE06's isotropic hyperfine couplings were a median of 22% from 9 measured ones. That missed our marks, but beat predicting no change between like cases."], "members": [{"member": "8.6 Å into the Si from interface 1, Si(110) under SiO₂ (at Si64, which was bonded to four Si)", "HSE06": 4.89, "HISS": 5.64, "r²SCAN": 4.5}, {"member": "6.7 Å into the Si from interface 1, Si(110) under SiO₂ (at Si82, which was bonded to four Si)", "note": "In r²SCAN charge +2 lies 0.11 eV lower, by its relaxation alone, once the defect has moved to a site nearby, which isn't counted here. In r²SCAN charge −2 lies 0.15 eV lower, by its relaxation alone, once the defect has moved to a site nearby, which isn't counted here. In charge −1 the atoms ended in different forms in HSE06 and r²SCAN, so part of their difference is one of structure.", "HSE06": 4.81, "HISS": 5.51, "r²SCAN": 4.49}, {"member": "4.7 Å into the Si from interface 1, Si(110) under SiO₂ (at Si91, which was bonded to four Si)", "note": "In r²SCAN charge +2 lies 0.30 eV lower, by its relaxation alone, once the defect has moved to a site nearby, which isn't counted here. In r²SCAN charge +1 lies 0.23 eV lower, by its relaxation alone, once the defect has moved to a site nearby, which isn't counted here.", "HSE06": 4.77, "HISS": 5.5, "r²SCAN": 4.4}, {"member": "2.9 Å into the Si from interface 1, Si(110) under SiO₂ (at Si101, which was bonded to four Si)", "note": "In r²SCAN charge +1 lies 0.11 eV lower, by its relaxation alone, once the defect has moved to a site nearby, which isn't counted here. In r²SCAN charge −2 lies 0.19 eV lower, by its relaxation alone, once the defect has moved to a site nearby, which isn't counted here.", "HSE06": 4.45, "HISS": 5.13, "r²SCAN": 4.11}, {"member": "1.0 Å into the Si from interface 1, Si(110) under SiO₂ (at Si112, which was bonded to three Si and one O)", "note": "In HSE06 these atoms have left their sites in the clean stack, by up to 2.1 Å: in charge +2 and +1, O161 and O197; in charge 0, Si109 and O161; in charge −1 and −2, O161. The energies and levels of such a charge include that rearrangement. A cell of twice the area moves HSE06's energy of charge +2 by +0.17 eV, so the values aren't converged to better than that.", "HSE06": 3.18, "HISS": 3.67, "r²SCAN": 2.85}], "agreement": {"margin": 0.05, "all methods": {"on_each_member's_sign": {"agree": 5, "disagree": 0}, "on_each_pair's_order": {"agree": 8, "disagree": 0, "too_close_to_tell": 2}}, "HISS against HSE06": {"on_each_member's_sign": {"agree": 5, "disagree": 0}, "on_each_pair's_order": {"agree": 9, "disagree": 0, "too_close_to_tell": 1}, "mean_difference": 0.67, "mean_absolute_difference_as_percent_of_the_mean_size": 15.2, "mean_absolute_difference_in_changes_between_members_as_percent_of_their_mean_size": 15.1}, "r²SCAN against HSE06": {"on_each_member's_sign": {"agree": 5, "disagree": 0}, "on_each_pair's_order": {"agree": 8, "disagree": 0, "too_close_to_tell": 2}, "mean_difference": -0.35, "mean_absolute_difference_as_percent_of_the_mean_size": 7.9, "mean_absolute_difference_in_changes_between_members_as_percent_of_their_mean_size": 4.8}}}, {"quantity": "the formation energy of charge −2, in eV, with atoms exchanged with their elements and the Fermi level at the valence edge of Si", "methods_and_checks": ["Plane-wave PAW DFT, with waves that fade out about a cutoff of 510 eV and end at 561, the one k-point (¼, ¼, ¼) and 0.01 eV of Gaussian smearing. The meta-GGA r²SCAN and the screened hybrid HSE06 each relaxed all the atoms, at a fixed lattice. Each cell is a periodic stack of 200 to 350 atoms or so, and a charge's images are corrected for in a model of layered dielectrics. Each charge has the lowest form that a search found near that site with the charge kept at the defect. Where a level lies outside the stack's gap, one of its charges is only metastable, and may lie several eV over a form that gives its carrier to the bands. A layer's band edges are calculated apart, in the same functional on a k-mesh, and lined up by the potential at its inner atoms. They are the bulk material's, and lack a thin layer's confinement, though a monolayer's are those of the lone sheet. A crystal's have r²SCAN's shift from spin–orbit coupling, which nothing else has, and a glass's lie in the tails of its bands. Against 10 measured levels of dangling bonds at Si and SiC under SiO₂, HSE06 was 0.58 eV off on average (28% of the gap). That failed our check, as it did no better between like cases than predicting no change. On Si its +1/0 levels were on average 0.31 eV too low (28%), and its 0/−1 levels 0.13 eV too high (12%). On SiC those of a C adatom over a second-layer C, which may not be the measured centre, were 2.01 eV too high (62%). Against 46 measured levels of main-group defects in bulk crystals, placed in the middle of such stacks' channels, HSE06 gave a value for 43, and was 0.13 eV off on average (7% of the gap). That missed our marks, but beat predicting no change between like cases. Against 24 measured levels of transition metals placed likewise, HSE06 was 0.18 eV off on average (13% of the gap). That passed our check. Against 9 measured levels in insulators, which are less surely assigned, HSE06 gave a value for 7, and was 0.54 eV off on average (8% of the insulator's calculated gap), mostly too low. That missed our marks, but beat predicting no change between like cases. Against 36 measured valence offsets at insulators, HSE06 was 0.73 eV off on average (36% of their size), mostly too low. That missed our marks, but beat predicting no change between like cases. HSE06's isotropic hyperfine couplings were a median of 22% from 9 measured ones. That missed our marks, but beat predicting no change between like cases."], "members": [{"member": "8.6 Å into the Si from interface 1, Si(110) under SiO₂ (at Si64, which was bonded to four Si)", "HSE06": 5.81, "HISS": 6.91, "r²SCAN": 5.21}, {"member": "6.7 Å into the Si from interface 1, Si(110) under SiO₂ (at Si82, which was bonded to four Si)", "note": "In r²SCAN charge +2 lies 0.11 eV lower, by its relaxation alone, once the defect has moved to a site nearby, which isn't counted here. In r²SCAN charge −2 lies 0.15 eV lower, by its relaxation alone, once the defect has moved to a site nearby, which isn't counted here. In charge −1 the atoms ended in different forms in HSE06 and r²SCAN, so part of their difference is one of structure.", "HSE06": 5.74, "HISS": 6.83, "r²SCAN": 5.16}, {"member": "4.7 Å into the Si from interface 1, Si(110) under SiO₂ (at Si91, which was bonded to four Si)", "note": "In r²SCAN charge +2 lies 0.30 eV lower, by its relaxation alone, once the defect has moved to a site nearby, which isn't counted here. In r²SCAN charge +1 lies 0.23 eV lower, by its relaxation alone, once the defect has moved to a site nearby, which isn't counted here.", "HSE06": 5.79, "HISS": 6.9, "r²SCAN": 5.22}, {"member": "2.9 Å into the Si from interface 1, Si(110) under SiO₂ (at Si101, which was bonded to four Si)", "note": "In r²SCAN charge +1 lies 0.11 eV lower, by its relaxation alone, once the defect has moved to a site nearby, which isn't counted here. In r²SCAN charge −2 lies 0.19 eV lower, by its relaxation alone, once the defect has moved to a site nearby, which isn't counted here.", "HSE06": 5.49, "HISS": 6.56, "r²SCAN": 4.91}, {"member": "1.0 Å into the Si from interface 1, Si(110) under SiO₂ (at Si112, which was bonded to three Si and one O)", "note": "In HSE06 these atoms have left their sites in the clean stack, by up to 2.1 Å: in charge +2 and +1, O161 and O197; in charge 0, Si109 and O161; in charge −1 and −2, O161. The energies and levels of such a charge include that rearrangement. A cell of twice the area moves HSE06's energy of charge +2 by +0.17 eV, so the values aren't converged to better than that.", "HSE06": 4.71, "HISS": 5.61, "r²SCAN": 4.03}], "agreement": {"margin": 0.05, "all methods": {"on_each_member's_sign": {"agree": 5, "disagree": 0}, "on_each_pair's_order": {"agree": 7, "disagree": 0, "too_close_to_tell": 3}}, "HISS against HSE06": {"on_each_member's_sign": {"agree": 5, "disagree": 0}, "on_each_pair's_order": {"agree": 8, "disagree": 0, "too_close_to_tell": 2}, "mean_difference": 1.05, "mean_absolute_difference_as_percent_of_the_mean_size": 19.1, "mean_absolute_difference_in_changes_between_members_as_percent_of_their_mean_size": 18.0}, "r²SCAN against HSE06": {"on_each_member's_sign": {"agree": 5, "disagree": 0}, "on_each_pair's_order": {"agree": 7, "disagree": 0, "too_close_to_tell": 3}, "mean_difference": -0.602, "mean_absolute_difference_as_percent_of_the_mean_size": 10.9, "mean_absolute_difference_in_changes_between_members_as_percent_of_their_mean_size": 9.6}}}]}